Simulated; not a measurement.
{"formula": "MgFeP2O7", "space_group": "P-1", "property": "infrared spectrum", "method": {"name": "r²SCAN+U (U = 2.5 eV on Fe), from the harmonic vibrations at Γ and the Born charges, with those charges from Berry phases, and with the electronic permittivity in HSE06", "program": "dft", "known_error": "In our tests of r²SCAN on 200 measured infrared and Raman lines of 41 crystals, half of the frequencies were within 1.6% and nine in ten within 7%, soft ones worst, but no intensity was compared with a measurement; none of those tests was on a magnet."}, "notes": ["In our tests HSE06's electronic permittivity was 5% below the measured one in MnO, and 7 to 25% below PBEsol+U's in four oxides.", "By symmetry, the optical modes are 33Ag, seen in Raman spectra alone; and 30Au, seen in infrared spectra alone.", "Only a few kinds of bond are examined in naming a mode's motion, so it may also stretch others.", "The lines are at their harmonic, transverse frequencies. Stability away from Γ wasn't calculated. Intensities are areas, averaged over directions and for a mole of the formula as it's written. A relative one has the largest as 100, and is null where symmetry forbids the line. Only the main shares of the kinetic energy are given.", "The remaining notes are on the crystal's structure and ground state.", "In our tests on oxides, the gap in r²SCAN with a U missed measured ones by 0.5 eV on average, and was about as often too wide as too narrow.", "r²SCAN+U can choose the wrong magnetic order, or give one to a crystal that really has none."], "values": {"infrared_active_lines": 30, "strongest_line_cm-1": 1101, "its_intensity_km_per_mol": 1378, "total_intensity_km_per_mol": 8168, "highest_polar_longitudinal_frequency_cm-1": 1249, "lines": [{"frequency_cm-1": 78, "symmetry": "Ag", "relative_intensity": null, "raman_active": true, "kinetic_energy": "O 45%, Fe 44%"}, {"frequency_cm-1": 111, "symmetry": "Ag", "relative_intensity": null, "raman_active": true, "kinetic_energy": "O 48%, Fe 35%, P 16%"}, {"frequency_cm-1": 128, "symmetry": "Au", "relative_intensity": 3, "raman_active": false, "kinetic_energy": "Fe 45%, O 43%"}, {"frequency_cm-1": 129, "symmetry": "Ag", "relative_intensity": null, "raman_active": true, "kinetic_energy": "O 67%, Fe 22%"}, {"frequency_cm-1": 155, "symmetry": "Au", "relative_intensity": 1, "raman_active": false, "kinetic_energy": "O 52%, Fe 27%"}, {"frequency_cm-1": 157, "symmetry": "Ag", "relative_intensity": null, "raman_active": true, "kinetic_energy": "O 62%, Fe 19%, P 17%"}, {"frequency_cm-1": 167, "symmetry": "Au", "relative_intensity": 0, "raman_active": false, "kinetic_energy": "O 76%", "motion": "bends P₂O₇ groups"}, {"frequency_cm-1": 171, "symmetry": "Ag", "relative_intensity": null, "raman_active": true, "kinetic_energy": "Fe 65%, O 20%"}, {"frequency_cm-1": 178, "symmetry": "Au", "relative_intensity": 2, "raman_active": false, "kinetic_energy": "O 51%, Fe 35%"}, {"frequency_cm-1": 190, "symmetry": "Ag", "relative_intensity": null, "raman_active": true, "kinetic_energy": "O 41%, P 31%, Mg 18%"}, {"frequency_cm-1": 201, "symmetry": "Ag", "relative_intensity": null, "raman_active": true, "kinetic_energy": "O 57%, Fe 35%"}, {"frequency_cm-1": 207, "symmetry": "Au", "relative_intensity": 2, "raman_active": false, "kinetic_energy": "O 86%", "motion": "turns P₂O₇ groups"}, {"frequency_cm-1": 211, "symmetry": "Ag", "relative_intensity": null, "raman_active": true, "kinetic_energy": "O 79%, P 16%", "motion": "turns P₂O₇ groups"}, {"frequency_cm-1": 212, "symmetry": "Au", "relative_intensity": 5, "raman_active": false, "kinetic_energy": "O 64%, Fe 29%"}, {"frequency_cm-1": 241, "symmetry": "Au", "relative_intensity": 1, "raman_active": false, "kinetic_energy": "O 76%, P 16%", "motion": "turns P₂O₇ groups"}, {"frequency_cm-1": 248, "symmetry": "Ag", "relative_intensity": null, "raman_active": true, "kinetic_energy": "O 60%, P 22%, Mg 18%"}, {"frequency_cm-1": 252, "symmetry": "Ag", "relative_intensity": null, "raman_active": true, "kinetic_energy": "Mg 43%, O 42%"}, {"frequency_cm-1": 256, "symmetry": "Ag", "relative_intensity": null, "raman_active": true, "kinetic_energy": "O 63%, Mg 20%"}, {"frequency_cm-1": 271, "symmetry": "Au", "relative_intensity": 18, "raman_active": false, "kinetic_energy": "Mg 56%, O 31%"}, {"frequency_cm-1": 284, "symmetry": "Au", "relative_intensity": 17, "raman_active": false, "kinetic_energy": "O 48%, Fe 29%, Mg 16%"}, {"frequency_cm-1": 298, "symmetry": "Ag", "relative_intensity": null, "raman_active": true, "kinetic_energy": "Mg 55%, O 33%", "motion": "stretches Mg–O"}, {"frequency_cm-1": 307, "symmetry": "Au", "relative_intensity": 24, "raman_active": false, "kinetic_energy": "Mg 67%, O 22%", "motion": "stretches Mg–O"}, {"frequency_cm-1": 311, "symmetry": "Ag", "relative_intensity": null, "raman_active": true, "kinetic_energy": "Mg 45%, O 40%", "motion": "stretches Mg–O"}, {"frequency_cm-1": 321, "symmetry": "Au", "relative_intensity": 12, "raman_active": false, "kinetic_energy": "O 63%, Fe 16%"}, {"frequency_cm-1": 340, "symmetry": "Ag", "relative_intensity": null, "raman_active": true, "kinetic_energy": "O 66%, Fe 21%"}, {"frequency_cm-1": 343, "symmetry": "Au", "relative_intensity": 5, "raman_active": false, "kinetic_energy": "O 77%"}, {"frequency_cm-1": 370, "symmetry": "Ag", "relative_intensity": null, "raman_active": true, "kinetic_energy": "O 87%", "motion": "bends P₂O₇ groups"}, {"frequency_cm-1": 381, "symmetry": "Au", "relative_intensity": 12, "raman_active": false, "kinetic_energy": "O 65%, Mg 26%", "motion": "bends P₂O₇ groups"}, {"frequency_cm-1": 388, "symmetry": "Ag", "relative_intensity": null, "raman_active": true, "kinetic_energy": "O 53%, Mg 35%", "motion": "stretches Mg–O"}, {"frequency_cm-1": 397, "symmetry": "Ag", "relative_intensity": null, "raman_active": true, "kinetic_energy": "O 89%", "motion": "bends P₂O₇ groups"}, {"frequency_cm-1": 403, "symmetry": "Au", "relative_intensity": 4, "raman_active": false, "kinetic_energy": "O 77%, Mg 16%", "motion": "bends P₂O₇ groups"}, {"frequency_cm-1": 422, "symmetry": "Ag", "relative_intensity": null, "raman_active": true, "kinetic_energy": "O 93%", "motion": "bends P₂O₇ groups"}, {"frequency_cm-1": 427, "symmetry": "Au", "relative_intensity": 7, "raman_active": false, "kinetic_energy": "O 78%", "motion": "bends P₂O₇ groups"}, {"frequency_cm-1": 434, "symmetry": "Au", "relative_intensity": 9, "raman_active": false, "kinetic_energy": "O 81%", "motion": "bends P₂O₇ groups"}, {"frequency_cm-1": 444, "symmetry": "Ag", "relative_intensity": null, "raman_active": true, "kinetic_energy": "O 79%", "motion": "bends P₂O₇ groups"}, {"frequency_cm-1": 468, "symmetry": "Ag", "relative_intensity": null, "raman_active": true, "kinetic_energy": "O 93%", "motion": "bends P₂O₇ groups"}, {"frequency_cm-1": 491, "symmetry": "Au", "relative_intensity": 0, "raman_active": false, "kinetic_energy": "O 85%", "motion": "bends P₂O₇ groups"}, {"frequency_cm-1": 524, "symmetry": "Au", "relative_intensity": 31, "raman_active": false, "kinetic_energy": "O 63%, P 31%", "motion": "bends P₂O₇ groups"}, {"frequency_cm-1": 531, "symmetry": "Ag", "relative_intensity": null, "raman_active": true, "kinetic_energy": "O 63%, P 33%", "motion": "bends P₂O₇ groups"}, {"frequency_cm-1": 541, "symmetry": "Au", "relative_intensity": 8, "raman_active": false, "kinetic_energy": "O 69%, P 26%", "motion": "bends P₂O₇ groups"}, {"frequency_cm-1": 547, "symmetry": "Au", "relative_intensity": 28, "raman_active": false, "kinetic_energy": "O 75%, P 21%", "motion": "bends P₂O₇ groups"}, {"frequency_cm-1": 556, "symmetry": "Ag", "relative_intensity": null, "raman_active": true, "kinetic_energy": "O 73%, P 22%", "motion": "bends P₂O₇ groups"}, {"frequency_cm-1": 572, "symmetry": "Ag", "relative_intensity": null, "raman_active": true, "kinetic_energy": "O 71%, P 22%", "motion": "bends P₂O₇ groups"}, {"frequency_cm-1": 573, "symmetry": "Au", "relative_intensity": 3, "raman_active": false, "kinetic_energy": "O 76%, P 22%", "motion": "bends P₂O₇ groups"}, {"frequency_cm-1": 579, "symmetry": "Au", "relative_intensity": 15, "raman_active": false, "kinetic_energy": "O 75%, P 24%", "motion": "bends P₂O₇ groups"}, {"frequency_cm-1": 588, "symmetry": "Ag", "relative_intensity": null, "raman_active": true, "kinetic_energy": "O 73%, P 27%", "motion": "bends P₂O₇ groups"}, {"frequency_cm-1": 596, "symmetry": "Ag", "relative_intensity": null, "raman_active": true, "kinetic_energy": "O 71%, P 25%", "motion": "bends P₂O₇ groups"}, {"frequency_cm-1": 719, "symmetry": "Au", "relative_intensity": 6, "raman_active": false, "kinetic_energy": "P 60%, O 40%", "motion": "stretches P–O symmetrically"}, {"frequency_cm-1": 725, "symmetry": "Ag", "relative_intensity": null, "raman_active": true, "kinetic_energy": "P 58%, O 42%", "motion": "stretches P–O symmetrically"}, {"frequency_cm-1": 946, "symmetry": "Au", "relative_intensity": 70, "raman_active": false, "kinetic_energy": "O 85%", "motion": "stretches P–O"}, {"frequency_cm-1": 955, "symmetry": "Ag", "relative_intensity": null, "raman_active": true, "kinetic_energy": "O 84%, P 16%", "motion": "stretches P–O"}, {"frequency_cm-1": 1044, "symmetry": "Au", "relative_intensity": 32, "raman_active": false, "kinetic_energy": "O 77%, P 23%", "motion": "stretches P–O"}, {"frequency_cm-1": 1048, "symmetry": "Ag", "relative_intensity": null, "raman_active": true, "kinetic_energy": "O 79%, P 20%", "motion": "stretches P–O"}, {"frequency_cm-1": 1067, "symmetry": "Au", "relative_intensity": 69, "raman_active": false, "kinetic_energy": "O 74%, P 26%", "motion": "stretches P–O antisymmetrically"}, {"frequency_cm-1": 1070, "symmetry": "Ag", "relative_intensity": null, "raman_active": true, "kinetic_energy": "O 61%, P 39%", "motion": "stretches P–O antisymmetrically"}, {"frequency_cm-1": 1077, "symmetry": "Au", "relative_intensity": 70, "raman_active": false, "kinetic_energy": "O 78%, P 22%", "motion": "stretches P–O antisymmetrically"}, {"frequency_cm-1": 1085, "symmetry": "Ag", "relative_intensity": null, "raman_active": true, "kinetic_energy": "O 81%, P 19%", "motion": "stretches P–O antisymmetrically"}, {"frequency_cm-1": 1101, "symmetry": "Au", "relative_intensity": 100, "raman_active": false, "kinetic_energy": "O 61%, P 39%", "motion": "stretches P–O antisymmetrically"}, {"frequency_cm-1": 1109, "symmetry": "Ag", "relative_intensity": null, "raman_active": true, "kinetic_energy": "O 68%, P 31%", "motion": "stretches P–O antisymmetrically"}, {"frequency_cm-1": 1128, "symmetry": "Au", "relative_intensity": 15, "raman_active": false, "kinetic_energy": "O 59%, P 41%", "motion": "stretches P–O antisymmetrically"}, {"frequency_cm-1": 1134, "symmetry": "Ag", "relative_intensity": null, "raman_active": true, "kinetic_energy": "O 59%, P 41%", "motion": "stretches P–O antisymmetrically"}, {"frequency_cm-1": 1143, "symmetry": "Ag", "relative_intensity": null, "raman_active": true, "kinetic_energy": "O 59%, P 41%", "motion": "stretches P–O antisymmetrically"}, {"frequency_cm-1": 1171, "symmetry": "Au", "relative_intensity": 21, "raman_active": false, "kinetic_energy": "O 60%, P 40%", "motion": "stretches P–O antisymmetrically"}]}, "structure": {"cell": {"a": 5.495, "b": 6.365, "c": 7.343, "alpha": 82.12, "beta": 86.42, "gamma": 72.25}, "sites": [["Mg", "2i", 0.1707, 0.3442, 0.3487], ["Fe", "2i", 0.2384, 0.8435, 0.8028], ["P", "2i", 0.2763, 0.8016, 0.3879], ["P", "2i", 0.3067, 0.3182, 0.908], ["O", "2i", 0.1092, 0.649, 0.4314], ["O", "2i", 0.1245, 0.0422, 0.3309], ["O", "2i", 0.1406, 0.549, 0.8294], ["O", "2i", 0.1918, 0.1356, 0.8887], ["O", "2i", 0.3892, 0.3145, 0.1029], ["O", "2i", 0.4319, 0.7201, 0.2084], ["O", "2i", 0.4577, 0.7785, 0.544]], "relaxed_in": "r²SCAN+U (U = 2.5 eV on Fe)", "starting_structure": "a calculated one from the Materials Project"}, "ground_state": {"method": "r²SCAN+U", "program": "dft", "energy_above_hull_meV_per_atom": 0, "magnetic_order": "antiferromagnetic"}, "notes_on_the_results": {"notes": ["The Born charges, as means over directions and each element's atoms, are 2.27 for Mg, 2.37 for Fe, 3.76 for P and −1.74 for O. A line's dipole needn't follow from the mean Born charges, since their principal values run from 1.86 to 2.81 for Fe and from −3.59 to −1.01 for O."]}, "run_times": {"this_property": ["r²SCAN+U finite-difference Γ-point phonons with their ground state (44 atoms, 24 k-points, spin-polarised): 4.5 h on 16 vCPUs (AMD EPYC).", "r²SCAN+U single point with Berry-phase polarisation, 59 runs (44 atoms, 36 k-points, spin-polarised): 2.2 to 13 min each on 16 vCPUs, summing to 4.9 h.", "r²SCAN+U single point with Berry-phase polarisation, 8 runs (44 atoms, 36 k-points, spin-polarised): 28 to 30 s each on one H100 GPU, summing to 3.7 min.", "HSE06 single point (44 atoms, 8 k-points, spin-polarised): 11 min on 16 vCPUs (AMD EPYC).", "HSE06 DFPT permittivity and Born charges with their ground state (44 atoms, 8 k-points, spin-polarised): 43 min on 32 vCPUs (AMD EPYC).", "Together these used 176 vCPU-hours and 3.7 min of an H100."]}}